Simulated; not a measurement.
{"formula": "AgCuMnCl6", "space_group": "C2/c", "property": "orbital make-up of the electronic states", "method": {"name": "r²SCAN+U (U = 3 eV on Cu and 1.7 eV on Mn), with Löwdin's projections of the states", "program": "our DFT code", "known_error": "In our tests on eleven compounds of Cr to Ni, VASP's U, which acts on other orbitals than our DFT code's, gave the d states 1 to 9 points more of the valence edge, in one made the lowest empty state another band's, and moved the d states' centre up by up to 0.4 eV and the anion's p down by up to 0.6 in the five where those were compared, while another choice of orbitals often changes a share by 10 to 60% of itself."}, "notes": ["Our DFT code projects the states on free atoms' orbitals, made orthogonal by Löwdin's method, and our own script averages over energy, so counts and shares are approximate.", "A shell's centre is the mean energy of the middle 80% of its filled states, over all its element's atoms, and its marks are the means around their 10% and 90% points. Its count includes its share of the bonds, so a formally empty shell has one too.", "Energies are from the Fermi level, and states are counted down to −12 eV, or −17 for Cl 3p. A shell may have gaps between its marks, so its centre is a mean and needn't be a level. Weight in a distant band can pull a mark far out, and the centre too.", "The U lowers the filled states of the shell that it acts on and raises the empty ones, so these figures depend on its size.", "Densities of states are of both spins, and are converged to about 5%, except beside narrow peaks and in dips. Those at the Fermi level are averaged over about 0.1 eV, so beside a steep edge they take in its tail.", "The rest of the states lies in shells that aren't named, such as most elements' outer s, or in no orbital, as between the atoms. Most metals' empty p shells aren't projected on, so their neighbours' counts and shares take in part of that weight.", "The remaining notes are on the crystal's structure and ground state.", "r²SCAN+U can choose the wrong magnetic order, or give one to a crystal that really has none.", "With a U, an order of the d orbitals can distort a crystal far more than it really does."], "caution": "The crystal's structure or ground state is in some doubt; see the notes after the results.", "structure": {"cell": {"a": 6.656, "b": 10.228, "c": 11.779, "beta": 91.37}, "sites": [["Ag", "4a", 0, 0, 0], ["Cu", "4e", 0, 0.3259, 0.25], ["Mn", "4e", 0, 0.665, 0.25], ["Cl", "8f", 0.124, 0.4927, 0.3662], ["Cl", "8f", 0.144, 0.1805, 0.8719], ["Cl", "8f", 0.1603, 0.1732, 0.3618]], "relaxed_in": "r²SCAN+U (U = 3 eV on Cu and 1.7 eV on Mn)", "starting_structure": "a calculated one from the Alexandria database"}, "values": {"filled_shells": {"Ag 4d": {"electrons_per_atom": 9.8, "centre_eV": -2.47, "lower_mark_eV": -4.0, "upper_mark_eV": -1.0}, "Cu 3d": {"electrons_per_atom": 9.3, "centre_eV": -4.06, "lower_mark_eV": -5.6, "upper_mark_eV": -2.3}, "Mn 3d": {"electrons_per_atom": 5.1, "centre_eV": -4.06, "lower_mark_eV": -5.2, "upper_mark_eV": -1.7}, "Cl 3p": {"electrons_per_atom": 5.5, "centre_eV": -2.86, "lower_mark_eV": -5.0, "upper_mark_eV": -1.1}}, "states_at_the_fermi_level_per_eV_per_atom": 0.11, "mean_states_per_eV_per_atom_in_ranges_from_the_fermi_level": {"−1.5 to 0 eV": 0.72, "−0.3 to 0 eV": 0.13, "0 to 0.3 eV": 0.26, "0 to 1.5 eV": 0.15}, "shares_at_the_fermi_level_percent": {"Cl 3p": 59, "Mn 3d": 27, "Ag 4d": 11, "the rest": 2}, "states_at_the_fermi_level_per_eV_per_atom_of_its_element": {"Ag 4d": 0.1, "Cu 3d": 0.005, "Mn 3d": 0.27, "Cl 3p": 0.095}}, "ground_state": {"method": "r²SCAN+U", "program": "our DFT code", "energy_above_hull_meV_per_atom": 29, "magnetic_order": "ferromagnetic", "kind_of_order_is_decided_in_this_method": false}, "notes_on_the_results": {"notes": ["Within 1.5 eV of the Fermi level the density of states, per eV and atom and averaged over about 0.1 eV, is highest (1.62) at −1.20 eV. Within 1.5 eV of the Fermi level it is lowest (0.000) at the upper end of that range.", "The remaining notes are on the crystal's structure and ground state.", "The crystal's relaxation began in space group P-31c with 18 atoms in the primitive cell, and didn't keep that symmetry.", "The magnetic order is undecided, since the lowest states are too close to rank with confidence.", "The electrons with a U may settle in several states, and this is the lowest that a search found in this cell.", "The crystal comes out as a metal with its U, which suits insulators: a U favours moments, and an order of charges or orbitals that would open a gap can be missed."]}, "run_times": {"this_property": ["Our DFT code, r²SCAN+U single point with density of states (18 atoms, 147 k-points, 864-point k-mesh for the density of states, spin-polarised): 5.1 min on 16 vCPUs (Intel Xeon)."]}}